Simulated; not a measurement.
{"formula": "La2NiPt4Sb3", "space_group": "P-4m2", "property": "relaxed structure and formation energy", "method": {"name": "r²SCAN", "program": "our DFT code", "known_error": "On magnetic metals in our tests, it missed measured formation enthalpies by 0.08 eV per atom and volumes by 2% on average. Its competing phases and elements may have used any of our builds. Put on one zero, their energies agreed within 0.13 meV per atom in nine of ten, but about one magnetic run in fifty ended in another state."}, "notes": ["A learned potential took the relaxation's first steps, and DFT finished it. No distortion of lower symmetry was looked for, except any that an order of spins or orbitals brings, so the crystal may be unstable against one.", "The values with spin–orbit coupling rest on a further run, with no atom moved and the spins started along c. All the others leave it out. In our tests on six compounds, our DFT code and VASP differed by 0.01 eV per atom on average in the coupling's effect on the formation energy.", "The hull is built from a list of measured and predicted phases of these elements, in the same method. Most of those were relaxed by a learned potential and then loosely by DFT, which in a few left the potential's cell as it was.", "In our tests the cohesive energies of 22 transition metals missed by 0.4 eV per atom on average, and a compound carries its elements' errors in proportion.", "The states at the Fermi level are averaged over about 0.1 eV.", "A label such as Pt1 counts that element's sites, in the structure's order.", "The formation energy is relative to double hcp La, ferromagnetic fcc Ni, fcc Pt and rhombohedral Sb.", "Our list of phases has no other structure of this formula, so none was compared.", "r²SCAN can give a metal moments that are too large, or that the real one lacks, and can choose the wrong order."], "caution": "Some of these results are doubtful; see the notes after them.", "values": {"formation_energy_eV_per_atom": -0.893, "energy_above_hull_meV_per_atom": 52, "cohesive_energy_eV_per_atom": 5.18, "band_gap_eV": 0.0, "states_at_fermi_level_per_eV_per_atom": 0.49, "unenhanced_sommerfeld_coefficient_mJ_per_K2_per_mol_of_atoms": 1.16, "density_g_per_cm3": 11.38, "volume_Å3_per_atom": 21.62, "magnetic_order": "ferromagnetic", "kind_of_order_is_decided_in_this_method": false, "net_moment_μB_per_formula_unit": 0.77, "formation_energy_with_spin_orbit_eV_per_atom": -0.867, "band_gap_with_spin_orbit_eV": 0.0, "states_at_fermi_level_with_spin_orbit_per_eV_per_atom": 0.49, "dimensions_of_bonding": 3, "is_polar": false, "nearest_neighbours_Å": {"Ni–Pt": 2.58, "Pt–Sb": 2.58, "La–Sb": 3.45}, "neighbours": {"La": "6 Sb at 3.45 Å, 2 Ni at 3.45 Å and 8 Pt (4 at 3.47 and 4 at 3.50 Å) [1 more Sb at 4.00 Å]", "Ni": "4 Pt at 2.58 Å, 4 Sb at 3.22 Å and 4 La at 3.45 Å", "Pt1 and Pt2": "4 Sb at 2.67 Å, 4 Pt at 3.22 Å and 4 La at 3.47 Å", "Pt3": "2 Ni at 2.58 Å, 3 Sb (2 at 2.58 and 1 at 2.59 Å) and 4 La at 3.50 Å", "Sb1": "4 Pt at 2.58 Å, 4 Ni at 3.22 Å and 4 La at 3.45 Å", "Sb2": "5 Pt (1 at 2.59 and 4 at 2.67 Å) and 4 La at 3.45 Å [1 more La at 4.00 Å]"}, "lowest_mixture_of_other_formulas": [{"formula": "LaPtSb", "space_group": "P6_3mc", "share_of_atoms": 0.433, "formation_energy_eV_per_atom": -1.339, "structure_is_by_analogy": true}, {"formula": "LaNi2Pt3", "space_group": "P6/mmm", "share_of_atoms": 0.267, "formation_energy_eV_per_atom": -0.709, "structure_is_from": "OQMD"}, {"formula": "PtSb2", "space_group": "Pa-3", "share_of_atoms": 0.233, "formation_energy_eV_per_atom": -0.53, "structure_is_from": "the Materials Project"}, {"formula": "LaNiPt4", "space_group": "P6/mmm", "share_of_atoms": 0.067, "formation_energy_eV_per_atom": -0.775, "structure_is_by_analogy": true}], "energy_above_that_mixture_meV_per_atom": 52}, "structure": {"cell": {"a": 4.561, "c": 10.395}, "sites": [["La", "2g", 0, 0.5, 0.2488], ["Ni", "1a", 0, 0, 0], ["Pt", "1c", 0.5, 0.5, 0.5], ["Pt", "1d", 0, 0, 0.5], ["Pt", "2g", 0, 0.5, 0.8833], ["Sb", "1b", 0.5, 0.5, 0], ["Sb", "2g", 0, 0.5, 0.6339]], "relaxed_in": "r²SCAN", "before_relaxation": {"source": "a calculated one from the Alexandria database", "space_group": "P-4m2", "cell": {"a": 4.556, "c": 10.547}, "sites": [["La", "2g", 0, 0.5, 0.245], ["Ni", "1a", 0, 0, 0], ["Pt", "1c", 0.5, 0.5, 0.5], ["Pt", "1d", 0, 0, 0.5], ["Pt", "2g", 0, 0.5, 0.8801], ["Sb", "1b", 0.5, 0.5, 0], ["Sb", "2g", 0, 0.5, 0.6343]]}}, "notes_on_the_results": {"notes": ["The magnetic order is undecided, since the lowest states are too close to rank with confidence.", "A distortion to a lower symmetry strains the crystal by up to 0.4% and shifts atoms by up to 0.05 Å, which is averaged out in the structure that is given."]}, "run_times": {"relaxation_and_ground_state": ["The learned potential PET-OMat, first guess at the structure, which DFT may not use (10 atoms): 12 s on 4 vCPUs (AMD EPYC).", "Our DFT code, r²SCAN single point, 5 runs (spin-polarised): from 38 s (10 atoms, 75 k-points) to 89 s (20 atoms, 72 k-points, light settings) on 4 vCPUs (AMD EPYC), summing to 5.2 min.", "Our DFT code, r²SCAN single point (10 atoms, 432 k-points, spin-polarised): 45 s on 16 vCPUs (AMD EPYC).", "Our DFT code, r²SCAN relaxation (10 atoms, 192 k-points, spin-polarised, 6 steps): 2.3 min on 16 vCPUs (AMD EPYC).", "Our DFT code, r²SCAN single point, 3 runs (light settings): from 13 s (10 atoms, 144 k-points) to 54 s (20 atoms, 72 k-points, spin-polarised) on 4 vCPUs (AMD EPYC), summing to 2.0 min.", "Our DFT code, r²SCAN single point, 8 runs (spin-polarised): from 29 s (20 atoms, 72 k-points, light settings) to 2.7 min (40 atoms, 108 k-points) on 16 vCPUs (AMD EPYC), summing to 11 min.", "Our DFT code, r²SCAN relaxation, 3 runs (spin-polarised): from 82 s (20 atoms, 84 k-points, 5 steps) to 5.7 min (40 atoms, 56 k-points, 6 steps) on 16 vCPUs (AMD EPYC), summing to 11 min.", "Our DFT code, r²SCAN single point with band energies (10 atoms, 432 k-points, bands at 207 k-points, spin-polarised): 73 s on 16 vCPUs (AMD EPYC).", "Our DFT code, r²SCAN single point with density of states (10 atoms, 147 k-points, 1,176-point k-mesh for the density of states, spin-polarised): 31 s on 16 vCPUs (Intel Xeon).", "Our DFT code, r²SCAN+SOC single point with density of states (10 atoms, 147 k-points, 1,176-point k-mesh for the density of states): 2.0 min on 16 vCPUs (AMD EPYC).", "Together these used 8.1 vCPU-hours."]}}